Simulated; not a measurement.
{"formula": "KHoW2O8", "space_group": "C2/c", "property": "surface energy and band edges", "of": {"face": "(1 1 0)", "termination": "O, with 2 O at 0.20 Å beneath it as cut"}, "method": {"name": "r²SCAN on a slab, with HSE06 for the band edges that are marked so", "program": "our DFT code", "known_error": "In our tests on ten faces, ionisation energies were on average 0.4 eV off in HSE06 and 0.8 in r²SCAN, and up to 1.1 and 1.7 too low (MgO), and seven faces' affinities 0.3 and 0.4 eV off on average, and up to 0.9 and 1.2; the surface energy is untested."}, "notes": ["The band edges are the crystal's own, and leave out the face's states in the gap.", "The cut breaks 8.1 W–O (1.96 to 2.10 Å), 4.1 Ho–O (2.69 Å) and 4.1 K–O (2.77 Å) bonds per nm², for the two new faces together.", "The band edges leave out the 4f levels of Ho, which may really lie in the gap and set the ionisation energy or the affinity.", "The slab is bare and stoichiometric. A learned potential (PET-OMat) chose its cut and starting positions, from which r²SCAN relaxed it, with its middle held. A reconstruction may have been missed.", "The values leave out spin–orbit coupling.", "The remaining notes are on the crystal's structure and ground state.", "Ho is calculated as trivalent, with its 4f electrons held in the core, so their moment and levels are left out. Its PAW file is pslibrary's, regenerated with an added f projector that was set by agreement with VASP.", "The gap in r²SCAN is usually too narrow, but the 4f levels that are left out, above all Pr's and Tb's, can really lie inside a wide gap, and make the real one narrower still.", "The ground state's values with spin–orbit coupling are our DFT code's without it, plus the changes that VASP finds in r²SCAN, since our DFT code can't add it with our PAW files that hold 4f electrons in the core."], "caution": "Some of these results are doubtful; see the notes after them.", "values": {"surface_energy_J_per_m2": 0.73, "ionisation_energy_eV": 7.29, "electron_affinity_eV": 3.2, "ionisation_energy_hse06_eV": 8.02, "electron_affinity_hse06_eV": 2.87, "gap_at_face_eV": 3.68, "filled_surface_states_above_valence_top_eV": 0.41, "tensile_surface_stress_averaged_over_directions_N_per_m": 1.2, "outer_atoms_move_out_from_slab_middle_A": {"O": 0.02}}, "structure": {"cell": {"a": 10.626, "b": 10.318, "c": 7.532, "beta": 130.8}, "sites": [["K", "4e", 0, 0.2006, 0.25], ["Ho", "4e", 0, 0.7721, 0.25], ["W", "8f", 0.1971, 0.5005, 0.7362], ["O", "8f", 0.0235, 0.3914, 0.9701], ["O", "8f", 0.1252, 0.0816, 0.6883], ["O", "8f", 0.1916, 0.4238, 0.444], ["O", "8f", 0.2248, 0.1579, 0.1243]], "relaxed_in": "r²SCAN", "starting_structure": "a calculated one from the Materials Project", "slab": {"atoms": 72, "thickness_A": 19.0, "surface_cell": {"a": 7.53, "b": 7.41, "gamma": 62.0}}}, "ground_state": {"method": "r²SCAN", "program": "our DFT code", "energy_above_hull_meV_per_atom": 0, "magnetic_order_without_4f_moments": "none"}, "notes_on_the_results": {"notes": ["The surface stress isn't converged with thickness: a thinner slab gives 0.7 N/m."]}, "run_times": {"this_property": ["The learned potential PET-OMat, first guess at the structure, which DFT may not use (24 atoms): 18 s on 4 vCPUs (AMD EPYC).", "The learned potential PET-OMat, screening and relaxations of candidate slabs, 3 runs (at most 128 atoms): from 2.9 min (1 face) to 14 min (12 faces) on 16 vCPUs, summing to 21 min.", "Our DFT code, r²SCAN relaxation in a fixed cell, 7 runs (cell with vacuum): from 34 s (48 atoms, 9 k-points, 8 steps) to 1.8 min (120 atoms, 6 k-points, 7 steps) on 16 vCPUs, summing to 8.1 min.", "Our DFT code, r²SCAN single point, 10 runs (cell with vacuum): from 10 s (48 atoms, 4 k-points) to 57 s (120 atoms, 6 k-points) on 16 vCPUs, summing to 4.2 min.", "Our DFT code, r²SCAN single point, 3 runs (24 atoms): from 10 s (45 k-points) to 23 s (42 k-points) on 4 vCPUs (AMD EPYC), summing to 45 s.", "Our DFT code, r²SCAN single point with band energies, 3 runs (cell with vacuum): from 49 s (72 atoms, 9 k-points, bands at 20 k-points) to 95 s (120 atoms, 6 k-points, bands at 17 k-points) on 16 vCPUs (AMD EPYC), summing to 3.2 min.", "Our DFT code, r²SCAN single point with band energies, 2 runs (24 atoms, bands at 1 k-point): 8 s (16 k-points) and 9 s (3×3×3 k-mesh) on 4 vCPUs (AMD EPYC).", "Our DFT code, HSE06 single point with band energies (24 atoms, 16 k-points, bands at 1 k-point): 60 s on 16 vCPUs (Intel Xeon).", "Our DFT code, HSE06 single point, 2 runs (48 atoms, 4 k-points, cell with vacuum): 11 to 14 min each on 16 vCPUs (AMD EPYC).", "Our DFT code, HSE06 single point (72 atoms, 4 k-points, cell with vacuum): 23 min on 32 vCPUs (AMD EPYC).", "Together these used 29 vCPU-hours.", "These runs were for 4 cuts of its faces together."]}}